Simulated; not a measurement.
{"formula": "Sr8Al7", "space_group": "P2_13", "property": "orbital make-up of the electronic states", "method": {"name": "r²SCAN, with Löwdin's projections of the states", "program": "our DFT code", "known_error": "In our tests on 61 crystals, our DFT code and VASP agreed within 0.05 eV on a centre and 1 point on a share nine times in ten, but another choice of orbitals often changes a share by 10 to 60% of itself, and typically moves a centre by 0.1 eV, or by 0.3 for an early metal's d and 0.7 for a metal's p."}, "notes": ["Our DFT code projects the states on free atoms' orbitals, made orthogonal by Löwdin's method, and our own script averages over energy, so counts and shares are approximate.", "A shell's centre is the mean energy of the middle 80% of its filled states, over all its element's atoms, and its marks are the means around their 10% and 90% points. Its count includes its share of the bonds, so a formally empty shell has one too.", "Energies are from the Fermi level, and states are counted down to −17 eV. A shell may have gaps between its marks, so its centre is a mean and needn't be a level. Weight in a distant band can pull a mark far out, and the centre too.", "Densities of states are of both spins, and are converged to about 5%, except beside narrow peaks and in dips. Those at the Fermi level are averaged over about 0.1 eV, so beside a steep edge they take in its tail.", "The rest of the states lies in shells that aren't named, such as most elements' outer s, or in no orbital, as between the atoms. Most metals' empty p shells aren't projected on, so their neighbours' counts and shares take in part of that weight.", "The empty d shell of Sr is projected on for the shares, and not for the counts.", "The d shell of Sr is wide enough to take in part of the neighbours' states, so its weight at the Fermi level can be too high."], "caution": "The crystal's structure or ground state is in some doubt; see the notes after the results.", "values": {"filled_shells": {"Al 3p": {"electrons_per_atom": 2.9, "centre_eV": -1.64, "lower_mark_eV": -4.5, "upper_mark_eV": -0.5}}, "states_at_the_fermi_level_per_eV_per_atom": 0.18, "mean_states_per_eV_per_atom_in_ranges_from_the_fermi_level": {"−1.5 to 0 eV": 0.72, "−0.3 to 0 eV": 0.21, "0 to 0.3 eV": 0.34, "0 to 1.5 eV": 0.77}, "shares_at_the_fermi_level_percent": {"Sr 4d": 53, "Al 3p": 34, "the rest": 13}, "states_at_the_fermi_level_per_eV_per_atom_of_its_element": {"Sr 4d": 0.18, "Al 3p": 0.13}}, "structure": {"cell": {"a": 12.759}, "sites": [["Sr", "4a", 0.065, 0.065, 0.065], ["Sr", "4a", 0.4366, 0.4366, 0.4366], ["Sr", "12b", 0.0467, 0.7719, 0.6877], ["Sr", "12b", 0.051, 0.7554, 0.1919], ["Al", "4a", 0.8193, 0.8193, 0.8193], ["Al", "12b", 0.0004, 0.3314, 0.0629], ["Al", "12b", 0.0052, 0.3263, 0.5583]], "relaxed_in": "r²SCAN", "starting_structure": "a calculated one from the Materials Project"}, "ground_state": {"method": "r²SCAN", "program": "our DFT code", "energy_above_hull_meV_per_atom": 0, "magnetic_order": "ferromagnetic", "kind_of_order_is_decided_in_this_method": false}, "notes_on_the_results": {"notes": ["Within 1.5 eV of the Fermi level the density of states, per eV and atom and averaged over about 0.1 eV, is highest (1.20) at +1.35 eV. Within 1.5 eV of the Fermi level it is lowest (0.18) at the Fermi level.", "The remaining notes are on the crystal's structure and ground state.", "The magnetic order is undecided, since a rougher run with opposed spins, which are slight within the atomic spheres, ended near or below parallel spins and wasn't followed up. DFT often gives a metal weak moments that the real one lacks, so this one's may not be real."]}, "run_times": {"this_property": ["Our DFT code, r²SCAN single point with density of states, 2 runs (60 atoms, 3×3×3 k-mesh, 6×6×6 k-mesh for the density of states, spin-polarised): 25 to 30 min each on 16 vCPUs (AMD EPYC).", "Of these, the runs added for the analysis of the shells (methods run: r²SCAN) used 8.1 vCPU-hours.", "Of these, the runs added for the analysis of the Fermi level (methods run: r²SCAN) used 6.6 vCPU-hours.", "A calculation may also rest on runs that weren't added for it."]}}